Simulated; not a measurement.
{"formula": "GaSb", "space_group": "F-43m", "property": "a dopant's or impurity's charge states, levels and formation energy", "of": {"defect": "I on Sb's site"}, "series": ["Guests on Sb's site in GaSb (F-43m)", "I on Sb's site in different crystals"], "results": {"r²SCAN+rVV10": {"method": {"name": "r²SCAN+rVV10 supercell at one k-point, searched from several starting structures in PBEsol, corrected for its size, and set against HSE06's band edges, with the energies of the states that are stable or nearly so from a larger supercell of 128 atoms at four k-points", "program": "VASP 6.6.1 for the supercells and the alignment of the band edges, and our DFT code for the host's permittivities, gap in HSE06 and competing phases, with our own scripts for the search, the relaxations and the size correction", "known_error": "As it's run here, against 16 measured levels of s and p elements on a site (12 in Si or Ge), this method was 0.09 eV off on average, or 7% of the gap (34% at worst), where guessing mid-gap is 31% off. That passed our mark. It gave no value for 2 more. The tests of the method as it's run here weren't blind: the calculation, and our rules for which values count, were refined after results on those cases had been seen, though nothing was fitted to them. Formation energies were checked only for 8 interstitial 3d metals in Si, and were 0.43 eV (16%) from measured ones on average, and mostly too low.", "formation_energies": "They are VASP's, all lowered by 0.05 eV, which is our DFT code's difference from it on single points at a charge of +2, each with its own elements. That is because VASP's PAW files here are lighter."}, "values": {"host_band_gap_in_HSE06_eV": 0.88, "stable_charges": null, "transition_levels": [{"charges": "+2/+1", "above_valence_band_eV": null, "below_conduction_band_eV": null}, {"charges": "+1/0", "above_valence_band_eV": null, "below_conduction_band_eV": null}], "formation_energy_with_fermi_level_at_valence_band_top_eV": {"+2": 1.16, "+1": null, "0": 2.72, "-1": 3.86, "-2": 4.78}, "formation_energy_with_fermi_level_in_mid_gap_eV": null, "growth_for_these_energies": {"favours_the_defect": "most", "chemical_potentials_from_elements_at_0_K_eV": {"I": -1.06, "Sb": -0.42}, "in_equilibrium_with": ["elemental Ga", "I₂ gas at 1000 K and 1 bar"]}, "unpaired_electrons": {"+2": 0, "+1": 1, "0": 0}}, "bader_charges": {"method": "Bader's partition of r²SCAN+rVV10's density in our DFT code, on VASP's structures and spins, in units of e. They are usually much smaller than formal charges.", "by_the_cell's_charge": {"+2": {"guest": -0.42, "atom_that_it_replaces": -0.37, "nearest_neighbours": [{"element": "Ga", "count": 4, "mean_charge": 0.45, "in_the_perfect_crystal": 0.37}]}, "+1": {"guest": -0.41, "atom_that_it_replaces": -0.37, "nearest_neighbours": [{"element": "Ga", "count": 4, "mean_charge": 0.4, "in_the_perfect_crystal": 0.37}]}, "0": {"guest": -0.46, "atom_that_it_replaces": -0.37, "nearest_neighbours": [{"element": "Ga", "count": 3, "mean_charge": 0.4, "in_the_perfect_crystal": 0.37}]}}}, "second_code": {"method": "Our DFT code repeated the stable states in r²SCAN+rVV10 as single points on VASP's structures and spins, with its own PAW files and its own energies of the elements. It then searched each for a lower electronic state, with the spin free and the atoms held. The structures, the band edges, any change in a larger supercell and any hydrogen-like estimate are taken from the first calculation, so those aren't checked.", "search_by_charge": {"+2": "It found no state more than 0.05 eV lower.", "+1": "It found no state more than 0.05 eV lower.", "0": "It found no state more than 0.05 eV lower."}}}, "HSE06": {"method": {"name": "HSE06 supercell at one k-point, with the atoms relaxed from where r²SCAN+rVV10 left them after a search in PBEsol, and corrected for its size, with r²SCAN+rVV10's changes of energy in a larger supercell of 128 atoms at four k-points", "program": "Our DFT code, after the semilocal runs in VASP 6.6.1, with our own scripts for the search, the relaxations and the size correction", "known_error": "As it's run here, against 18 measured levels of s and p elements on a site (13 in Si or Ge), this method was 0.08 eV off on average, or 9% of the gap (36% at worst), and mostly too high, where guessing mid-gap is 32% off. That passed our mark. The tests of the method as it's run here weren't blind: the calculation, and our rules for which values count, were refined after results on those cases had been seen, though nothing was fitted to them."}, "values": {"host_band_gap_eV": 0.88, "stable_charges": null, "transition_levels": [{"charges": "+2/0", "above_valence_band_eV": null, "below_conduction_band_eV": null}]}}, "DD-RSH-CAM": {"method": {"name": "DD-RSH-CAM supercell at one k-point, with the atoms relaxed from where r²SCAN+rVV10 left them after a search in PBEsol, and corrected for its size, with r²SCAN+rVV10's changes of energy in a larger supercell of 128 atoms at four k-points", "program": "Our DFT code, after the semilocal runs in VASP 6.6.1, with our own scripts for the search, the relaxations and the size correction", "known_error": "As it's run here, against 16 measured levels of s and p elements on a site (13 in Si or Ge), this method was 0.10 eV off on average, or 10% of the gap (42% at worst), and mostly too high, where guessing mid-gap is 31% off. That passed our mark. It gave no value for 2 more. The tests of the method as it's run here weren't blind: the calculation, and our rules for which values count, were refined after results on those cases had been seen, though nothing was fitted to them."}, "values": {"host_band_gap_eV": 1.01, "stable_charges": null, "transition_levels": [{"charges": "+2/0", "above_valence_band_eV": null, "below_conduction_band_eV": null}, {"charges": "0/-2", "above_valence_band_eV": 0.99, "below_conduction_band_eV": 0.02}]}}}, "agreement": "This defect has settled charges or levels only in DD-RSH-CAM, so no other functional confirms them.", "explaining_quantities": {"about": "These are for the first supercell, and the charges that came out stable, except those whose energy is only an estimate. Each functional relaxes from the last one's structure, and stops once it's predicted to gain under 8 meV more (16 in r²SCAN, after its first step), so distances may be a few hundredths of an Å off its own minimum, or still the last one's. One k-point can split bonds that should be equal, by as much as 6% for a soft centre in a narrow gap, and so a splitting of that size doesn't show a real distortion. A guest's move off its site may be false too. Orbitals are Kohn–Sham ones at the supercell's one k-point, which misses the band edges, and count from that functional's own valence-band top with no correction for the cell's charge, so they aren't transition levels. The nearest atoms needn't all be bonded.", "host_band_edges_on_r²SCAN+rVV10's_structure_with_the_mean_potentials_aligned": {"r²SCAN+rVV10": {"valence_band_top_eV": 0.0, "conduction_band_bottom_eV": 0.5}, "HSE06": {"valence_band_top_eV": -0.2, "conduction_band_bottom_eV": 0.67}}, "host_static_permittivity_in_r²SCAN_principal_values": [16.3, 16.3, 16.3], "r²SCAN+rVV10": {"moments_and_shares": "within VASP's atomic spheres", "nearest_atoms_of_the_replaced_atom_Å": {"Ga": [2.64, 2.64, 2.64, 2.64]}, "by_charge": {"+2": {"is_settled": false, "no_atom_moved_in_this_functional": true, "nearest_atoms_Å": {"Ga": [2.88, 2.89, 3.0, 3.01]}, "guest_off_its_site_Å": 0.08, "largest_move_of_a_host_atom_Å": 0.32, "the_cell's_moment_μB": 0, "highest_filled_orbital": {"eV": -0.28, "percent_on_the_guest": 1}, "lowest_empty_orbital": {"eV": 0.83, "percent_on_the_guest": 12}}, "+1": {"is_settled": false, "no_atom_moved_in_this_functional": true, "nearest_atoms_Å": {"Ga": [2.86, 2.87, 2.91, 2.91]}, "guest_off_its_site_Å": 0.03, "largest_move_of_a_host_atom_Å": 0.25, "the_cell's_moment_μB": 1, "moment_on_the_guest_μB": 0.07, "highest_filled_orbital": {"eV": 0.73, "percent_on_the_guest": 13}, "lowest_empty_orbital": {"eV": 0.97, "percent_on_the_guest": 10}}, "0": {"is_settled": false, "nearest_atoms_Å": {"Ga": [2.74, 2.84, 2.84, 3.56]}, "guest_off_its_site_Å": 0.98, "largest_move_of_a_host_atom_Å": 1.55, "the_cell's_moment_μB": 0, "highest_filled_orbital": {"eV": -0.22, "percent_on_the_guest": 1}, "lowest_empty_orbital": {"eV": 0.82, "percent_on_the_guest": 6}}}}, "HSE06": {"moments_and_shares": "Hirshfeld's and Voronoi's, in our DFT code", "nearest_atoms_of_the_replaced_atom_Å": {"Ga": [2.64, 2.64, 2.64, 2.64]}, "by_charge": {"+2": {"is_settled": false, "nearest_atoms_Å": {"Ga": [2.89, 2.91, 3.01, 3.02]}, "guest_off_its_site_Å": 0.06, "largest_move_of_a_host_atom_Å": 0.34, "the_cell's_moment_μB": 0, "highest_filled_orbital": {"eV": -0.35, "percent_on_the_guest": 1}, "lowest_empty_orbital": {"eV": 1.23, "percent_on_the_guest": 10}}, "0": {"is_settled": false, "nearest_atoms_Å": {"Ga": [2.74, 2.83, 2.83, 3.57]}, "guest_off_its_site_Å": 1.01, "largest_move_of_a_host_atom_Å": 1.53, "the_cell's_moment_μB": 0, "highest_filled_orbital": {"eV": -0.29, "percent_on_the_guest": 1}, "lowest_empty_orbital": {"eV": 1.19, "percent_on_the_guest": 6}}}}, "DD-RSH-CAM": {"moments_and_shares": "Hirshfeld's and Voronoi's, in our DFT code", "nearest_atoms_of_the_replaced_atom_Å": {"Ga": [2.64, 2.64, 2.64, 2.64]}, "by_charge": {"+2": {"is_settled": false, "no_atom_moved_in_this_functional": true, "nearest_atoms_Å": {"Ga": [2.88, 2.89, 3.0, 3.01]}, "guest_off_its_site_Å": 0.08, "largest_move_of_a_host_atom_Å": 0.32, "the_cell's_moment_μB": 0, "highest_filled_orbital": {"eV": -0.31, "percent_on_the_guest": 1}, "lowest_empty_orbital": {"eV": 1.2, "percent_on_the_guest": 10}}, "0": {"is_settled": false, "nearest_atoms_Å": {"Ga": [2.74, 2.83, 2.83, 3.57]}, "guest_off_its_site_Å": 1.01, "largest_move_of_a_host_atom_Å": 1.52, "the_cell's_moment_μB": 0, "highest_filled_orbital": {"eV": -0.26, "percent_on_the_guest": 1}, "lowest_empty_orbital": {"eV": 1.17, "percent_on_the_guest": 6}}, "-2": {"is_settled": false, "nearest_atoms_Å": {"Ga": [2.69, 2.69, 3.15, 3.16]}, "guest_off_its_site_Å": 1.58, "largest_move_of_a_host_atom_Å": 0.88, "the_cell's_moment_μB": 0, "highest_filled_orbital": {"eV": 0.17, "percent_on_the_guest": 7}, "lowest_empty_orbital": {"eV": 1.35, "percent_on_the_guest": 6}}}}}, "structure": {"host": {"relaxed_in": "r²SCAN+rVV10", "relaxed_by": "our DFT code", "cell": {"a": 6.105}, "sites": [["Ga", "4a", 0, 0, 0], ["Sb", "4c", 0.25, 0.25, 0.25]], "starting_structure": "a calculated one from the Materials Project"}, "defect_in_r²SCAN+rVV10": {"supercell_vectors_Å": [[9.157, 0.0, -9.157], [0.0, 9.157, -9.157], [9.157, 9.157, 0.0]], "the_16_nearest_atoms_from_the_guest_by_charge_Å": {"+2, not settled": [["Ga", -1.69, -1.6, -1.69], ["Ga", 1.7, -1.6, 1.7], ["Ga", -1.69, 1.8, 1.69], ["Ga", 1.7, 1.81, -1.7], ["Sb", -3.07, -3.0, 0.04], ["Sb", 0.04, -3.0, -3.07], ["Sb", -0.03, -3.0, 3.07], ["Sb", 3.07, -3.0, -0.03], ["Sb", -3.07, 0.05, 3.07], ["Sb", 3.07, 0.05, -3.08], ["Sb", -3.08, 0.13, -3.08], ["Sb", 3.09, 0.14, 3.09], ["Sb", -3.08, 3.16, -0.06], ["Sb", 0.06, 3.16, 3.08], ["Sb", 3.09, 3.16, 0.06], ["Sb", -0.06, 3.16, -3.09]], "+1, not settled": [["Ga", 1.66, -1.64, 1.66], ["Ga", -1.67, -1.64, -1.66], ["Ga", 1.67, 1.69, -1.68], ["Ga", -1.68, 1.69, 1.67], ["Sb", -0.03, -3.05, 3.07], ["Sb", 3.07, -3.05, -0.04], ["Sb", 0.03, -3.05, -3.07], ["Sb", -3.08, -3.05, 0.04], ["Sb", 3.07, 0.07, 3.07], ["Sb", 3.07, 0.01, -3.07], ["Sb", -3.08, 0.07, -3.07], ["Sb", -3.07, 0.02, 3.08], ["Sb", -0.03, 3.11, -3.07], ["Sb", 0.03, 3.11, 3.08], ["Sb", -3.08, 3.11, -0.03], ["Sb", 3.08, 3.11, 0.03]], "0, not settled": [["Ga", 0.01, -2.74, -0.01], ["Ga", -1.27, 1.18, 2.24], ["Ga", 2.25, 1.17, -1.28], ["Ga", 1.76, -2.54, 1.75], ["Sb", -2.69, 2.38, 0.41], ["Sb", 0.42, 2.38, -2.7], ["Sb", -2.54, -1.0, -2.56], ["Ga", -1.04, 3.86, -1.05], ["Ga", -4.03, 0.66, -1.15], ["Ga", -1.14, 0.66, -4.04], ["Sb", -2.45, -3.66, 0.58], ["Sb", 0.52, 2.51, 3.63], ["Sb", 3.63, 2.51, 0.51], ["Sb", -2.52, -0.69, 3.6], ["Sb", 3.61, -0.69, -2.53], ["Sb", 0.61, -3.67, -2.46]]}}}, "notes": {"on all the methods": ["Charges from +2 to −4 were calculated, in a supercell of 54 atoms whose images lie 12.9 Å apart. There, at one mean-value k-point, away from Γ, VASP relaxed 89 defect structures with PBEsol, and then, with r²SCAN+rVV10, the best at each charge that the defect held. A relaxation stops, often at its first step in the second functional, once it is predicted to gain under 4 meV more in the first or 8 meV in the second (16 after its first step), and that gain is counted. One that runs out of steps may have up to 50 meV left. The size correction (after Kumagai and Oba) uses a static permittivity of 16.3. Across a direct gap of only 0.53 eV that permittivity may be too large, and so the correction too small. Of the structures in PBEsol, 44 began from random distortions, at charges of +2, +1, 0, −1 and −2. Where PBEsol left other forms near the best there, the lowest few were relaxed in r²SCAN+rVV10 too. Last, twelve in PBEsol began from the best structure of a nearby charge. That stage found no clearly lower state that is counted. Since the first supercell's size can decide between close structures, two more of them, at charges of 0 and −2, were relaxed in r²SCAN+rVV10 in a larger one too. No clearly lower state came of that.", "Only the nearest neighbours are listed, so longer bonds may be left out.", "Every value leaves out spin–orbit coupling, which in r²SCAN+rVV10 narrows the host's gap by 0.22 eV (42%).", "The host was relaxed with its symmetry kept. On a coarser k-mesh that both codes took, VASP's gap with the supercell's PAW files differs from our DFT code's in HSE06 by +0.007 eV (+0.8%), and in DD-RSH-CAM by +0.060 eV (+5.9%). The conduction-band bottom is set by our DFT code's gap, so depths below it from VASP's cells would change by as much against VASP's own.", "DD-RSH-CAM's share of exact exchange comes from the electronic permittivity in r²SCAN, and wasn't made self-consistent. Fitted to the screening in the random-phase approximation on r²SCAN's bands, its inverse range is 1.16 Å⁻¹.", "The search can still miss a lower structure. In 91 settled defects of a random sample, twelve further random starting structures at each charge that they held lowered the least energy at some Fermi level by over 0.1 eV in 11, in r²SCAN's first supercell. The median of those falls was 0.4 eV (17% of the gap), and the largest 1.9 eV. Counting unstable charges too, 27 of 424 states fell by over 0.1 eV. This record's values include no such further random structures.", "To scale any error here, 0.1 eV is 11% of this crystal's gap in HSE06. The tests and other runs of ours that the methods' notes cite mostly used earlier builds of the programs."], "on r²SCAN+rVV10": ["Aligned by the mean electrostatic potential, HSE06's valence-band top lies 0.20 eV below r²SCAN+rVV10's, and its conduction-band bottom 0.18 eV above r²SCAN+rVV10's, whose gap is 0.50 eV with the supercell's settings. Unless it is said below, a deep level stays put while those edges move, so its depth changes by that edge's shift.", "With r²SCAN+rVV10, VASP also relaxed the states that are stable or nearly so in a larger supercell, of 128 atoms whose images lie 17.3 Å apart, and corrected them likewise. That changed their energies by 0.00 eV at +2, +0.08 eV at 0 and +0.30 eV at −2. In that cell they and the perfect crystal were last relaxed with four k-points in place of one, which by itself changed their energies by up to 0.02 eV. But at −2 the run with four can't be used, as it didn't finish, moved the far atoms too or brought one of the defect's levels into a band. So the energy there is less sure, and takes that change from the nearest charge that has its own. One more state was run in that cell, but at a charge of −1, a carrier that was held in the first cell didn't stay localised there by our test, which can be too strict, so its energy is less sure. One more state was run in that cell, but at a charge of +1, a carrier that was held in the first cell didn't stay localised there by our test, which can be too strict, so its energy is less sure. The results include those changes, while the structures are the first cell's. Any other charge takes the change of the nearest one that was repeated. Counting from the valence-band top, the first cell alone gave (+2/+1) at 0.73 eV; (+1/0) at 0.74 eV. Not all of that is settled.", "No negative state was found to be stable in the gap (though the crossing (0/−1) lies only 0.26 eV inside the conduction band).", "At a charge of +2, it has 4 Ga at 2.88 to 3.01 Å, where Sb had 4 Ga at 2.64 Å. At a charge of +1, with one unpaired electron and 61% of the atoms' spin on four Ga and one I, it has 4 Ga at 2.86 to 2.91 Å, where Sb had 4 Ga at 2.64 Å. At a charge of 0, it has 3 Ga at 2.74 to 2.84 Å, where Sb had 4 Ga at 2.64 Å (of which 1 Ga is now 3.56 Å away), and lies 1.0 Å off the site, and one Ga atom has moved 1.6 Å off its site.", "At a charge of −2 it or the atoms near it can rearrange, but the best such structure that was found misses being stable by 0.31 eV where it comes nearest: it has 4 Ga at 2.69 to 3.16 Å, where Sb had 4 Ga at 2.64 Å, and lies 1.5 Å off the site, and 2 Ga atoms have moved 0.8 to 0.9 Å towards the defect's site.", "At a charge of +1 the larger supercell gave no usable energy for its lowest state, so that charge's energy and levels aren't settled. That charge may be the lowest in mid-gap, so the energy there isn't settled.", "These numbers aren't settled, and are only for information. The charges that came out stable are +2, +1 and 0. With the Fermi level at the valence-band top, the formation energy came out at 1.93 eV at a charge of +1. Counted from the valence-band top, the runs put the level (+2/+1) at 0.77 eV and the level (+1/0) at 0.79 eV. In mid-gap the formation energy came out at 2.04 eV.", "With the Fermi level at the valence-band top, the formation energy is 6.38 eV at a charge of −3 and 7.76 eV at −4. By these runs those charges are never stable, and in a larger cell the defect may not keep them.", "I₂ is taken as no richer than at 1000 K and 1 bar, and all else is at 0 K.", "The chemical potentials rest on energies at 0 K in r²SCAN+rVV10, by our DFT code, of the elements, the host and any competing phases, each relaxed within its symmetry and searched for lower magnetic states in small cells. Those phases were picked from lists of known and predicted crystals by earlier calculations and learned potentials' estimates, so one may have been missed. Unmeasured cells that seem to be only the host with a little of the guest weren't counted."], "on HSE06": ["Our DFT code then relaxed the perfect cell and seven of the defect's structures in HSE06, on the same lattice but without dispersion forces. The perfect cell's atoms hardly moved. The valence-band top is the perfect cell's highest level, moved by HSE06's step from its k-point to the true top, and the gap of 0.9 eV is HSE06's by our DFT code.", "The study in r²SCAN has these doubts. At a charge of +1 the larger supercell gave no usable energy for its lowest state, so that charge's energy and levels aren't settled. That charge may be the lowest in mid-gap, so the energy there isn't settled. The hybrid started only from its structures, so a level beside a charge of +1 isn't settled here either.", "At each structure's end our DFT code searched for a lower electronic state, with the net spin free. The atoms were held in that search, so it can miss a state that is lower only once they have moved. For the states that count it found none more than 0.03 eV lower.", "With r²SCAN+rVV10, VASP also relaxed the states that are stable or nearly so in a larger supercell, of 128 atoms whose images lie 17.3 Å apart, and corrected them likewise. That changed their energies by 0.00 eV at +2, +0.08 eV at 0 and +0.30 eV at −2. In that cell they and the perfect crystal were last relaxed with four k-points in place of one, which by itself changed their energies by up to 0.02 eV. But at −2 the run with four can't be used, as it didn't finish, moved the far atoms too or brought one of the defect's levels into a band. So the energy there is less sure, and takes that change from the nearest charge that has its own. One more state was run in that cell, but at a charge of −1, a carrier that was held in the first cell didn't stay localised there by our test, which can be too strict, so its energy is less sure. One more state was run in that cell, but at a charge of +1, a carrier that was held in the first cell didn't stay localised there by our test, which can be too strict, so its energy is less sure. HSE06 wasn't run in that cell, and its energies at those charges are given the same changes. Any other charge takes the change of the nearest one that was repeated.", "As the Fermi level rises through the gap, the defect's charge seems to go from +2 to 0. (+2/0) isn't settled, and came out 0.84 eV above the valence-band top and 0.04 eV below the conduction-band bottom. It takes more than one electron at once, but there the charge +1 lies 0.02 eV higher, so near that a negative U isn't shown. No negative state was found to be stable in the gap (though the crossing (0/−1) lies only 0.33 eV inside the conduction band).", "Counting from the valence-band top, the study from r²SCAN+rVV10's energies, in the same gap, has (+2/+1) at 0.77 eV; (+1/0) at 0.79 eV. Not all of that study's levels are settled.", "At a charge of +2, it has 4 Ga at 2.89 to 3.02 Å, where Sb had 4 Ga at 2.64 Å. At a charge of 0, it has 3 Ga at 2.74 to 2.83 Å, where Sb had 4 Ga at 2.64 Å (of which 1 Ga is now 3.57 Å away), and lies 1.0 Å off the site, and one Ga atom has moved 1.5 Å off its site.", "At a charge of −2 it can rearrange, but the best such structure that was found misses being stable by 0.35 eV where it comes nearest: it has 4 Ga at 2.69 to 3.17 Å, where Sb had 4 Ga at 2.64 Å, and lies 1.6 Å off the site, and 2 Ga atoms have moved 0.8 to 0.9 Å towards the defect's site.", "The defect's own relaxation in HSE06 gained 0.01 eV at +2, 0.01 eV at +1, 0.01 eV at 0, 0.01 eV at −1, 0.01 eV at −2, 0.01 eV at −3 and 0.03 eV at −4."], "on DD-RSH-CAM": ["Our DFT code then relaxed the perfect cell and seven of the defect's structures in DD-RSH-CAM, on the same lattice but without dispersion forces. The perfect cell's atoms hardly moved. The valence-band top is the perfect cell's highest level, moved by DD-RSH-CAM's step from its k-point to the true top, and the gap of 1.0 eV is DD-RSH-CAM's by our DFT code. DD-RSH-CAM's share of exact exchange falls from 100% at short range to 7% at long range, which is the inverse of the crystal's electronic permittivity, and is half way between at 0.4 Å.", "The study in r²SCAN has these doubts. At a charge of +1 the larger supercell gave no usable energy for its lowest state, so that charge's energy and levels aren't settled. That charge may be the lowest in mid-gap, so the energy there isn't settled. The hybrid started only from its structures, so a level beside a charge of +1 isn't settled here either.", "At each structure's end our DFT code searched for a lower electronic state, with the net spin free. The atoms were held in that search, so it can miss a state that is lower only once they have moved. For the states that count it found none more than 0.03 eV lower.", "With r²SCAN+rVV10, VASP also relaxed the states that are stable or nearly so in a larger supercell, of 128 atoms whose images lie 17.3 Å apart, and corrected them likewise. That changed their energies by 0.00 eV at +2, +0.08 eV at 0 and +0.30 eV at −2. In that cell they and the perfect crystal were last relaxed with four k-points in place of one, which by itself changed their energies by up to 0.02 eV. But at −2 the run with four can't be used, as it didn't finish, moved the far atoms too or brought one of the defect's levels into a band. So the energy there is less sure, and takes that change from the nearest charge that has its own. One more state was run in that cell, but at a charge of −1, a carrier that was held in the first cell didn't stay localised there by our test, which can be too strict, so its energy is less sure. One more state was run in that cell, but at a charge of +1, a carrier that was held in the first cell didn't stay localised there by our test, which can be too strict, so its energy is less sure. DD-RSH-CAM wasn't run in that cell, and its energies at those charges are given the same changes. Any other charge takes the change of the nearest one that was repeated.", "As the Fermi level rises through the gap, the defect's charge seems to go from +2 to 0, then −2. (+2/0) isn't settled, and came out 0.77 eV above the valence-band top and 0.25 eV below the conduction-band bottom. It takes more than one electron at once, but there the charge +1 lies 0.06 eV higher, so near that a negative U isn't shown. (0/−2) lies 0.99 eV above the valence-band top and 0.02 eV below the conduction-band bottom. It takes more than one electron at once (negative U), and there the charge −1 lies 0.20 eV higher.", "Counting from the valence-band top, the study from r²SCAN+rVV10's energies, in HSE06's gap of 0.9 eV, has (+2/+1) at 0.77 eV; (+1/0) at 0.79 eV. That puts (+2/+1) 0.11 eV and (+1/0) 0.09 eV below HSE06's conduction-band bottom. Not all of that study's levels are settled.", "At a charge of +2, it has 4 Ga at 2.88 to 3.01 Å, where Sb had 4 Ga at 2.64 Å. At a charge of 0, it has 3 Ga at 2.74 to 2.83 Å, where Sb had 4 Ga at 2.64 Å (of which 1 Ga is now 3.57 Å away), and lies 1.0 Å off the site, and one Ga atom has moved 1.5 Å off its site. At a charge of −2, it has 4 Ga at 2.69 to 3.16 Å, where Sb had 4 Ga at 2.64 Å, and lies 1.6 Å off the site, and 2 Ga atoms have moved 0.9 Å towards the defect's site.", "At a charge of −4 it can rearrange, but the best such structure that was found misses being stable by 0.79 eV where it comes nearest: it has 4 Ga at 2.60 to 3.04 Å, where Sb had 4 Ga at 2.64 Å, and lies 1.8 Å off the site, and 2 Ga atoms have moved 1.2 to 1.3 Å off their sites.", "The defect's own relaxation in DD-RSH-CAM gained 0.00 eV at +2, 0.00 eV at +1, 0.03 eV at 0, 0.02 eV at −1, 0.02 eV at −2, 0.02 eV at −3 and 0.03 eV at −4.", "The following capture's numbers are only for information, and aren't settled, since one of its two states isn't counted as stable. At a charge of 0 the defect can capture a hole from the valence-band top, which frees 0.71 eV. Its luminescence isn't settled, since with the atoms held the charge of +1 didn't stay on the defect, so these numbers are only for information. The atoms then rearrange, by 21.4 amu^½ Å in mass-weighted distance, and give 0.86 eV to phonons, which is more than that, so it gives off no light. An atom moves by 1.5 Å or more, even to the nearest copy of the final structure. By the forces that set off that motion, the phonons' mean energy is 4 meV, and so the Huang–Rhys factor is 192. The two states' parabolas cross 0.01 eV up, which is the classical barrier to capture without light. Any error in DD-RSH-CAM's gap passes into these energies. This capture is at the level (+1/0), 0.71 eV above the valence-band top and 0.31 eV below the conduction-band bottom. That isn't among the levels above, since the state at a charge of +1 misses being stable by 0.06 eV where it comes nearest. In that state, with one unpaired electron and 46% of the atoms' spin on three Ga and one I, it has 4 Ga at 2.86 to 2.91 Å, where Sb had 4 Ga at 2.64 Å.", "That near the conduction-band bottom, and at so high a charge, (0/−2) may not lie in the gap at all, given the error of the correction for the cell's size."]}, "run_times": ["HSE06 single point, with a search for lower states, in our DFT code (54 atoms): 175 s on 8 vCPUs (AMD EPYC).", "HSE06 relaxation, with a search for lower states, in our DFT code, 8 runs (54 atoms): 77 to 2,022 s each on 8 vCPUs (AMD EPYC, Intel Xeon).", "HSE06 band edges of the host in our DFT code (2 atoms): 7 s on 16 vCPUs (AMD EPYC).", "DD-RSH-CAM single point, with a search for lower states, in our DFT code, 2 runs (54 atoms): 216 to 757 s each on 8 vCPUs (AMD EPYC, Intel Xeon).", "DD-RSH-CAM relaxation, with a search for lower states, in our DFT code, 8 runs (54 atoms): 134 to 2,005 s each on 8 vCPUs (AMD EPYC, Intel Xeon).", "DD-RSH-CAM band edges of the host in our DFT code (2 atoms): 6 s on 16 vCPUs (AMD EPYC).", "HSE06 single point of a reference in our DFT code, 2 runs (2 to 4 atoms): 17 to 18 s each on 8 vCPUs (AMD EPYC).", "r²SCAN+rVV10 single point, with a search for lower states, in our DFT code, 4 runs (54 atoms): 63 to 302 s each on 8 vCPUs (Intel Xeon).", "r²SCAN+rVV10 single point of a reference in our DFT code, 2 runs (2 to 4 atoms): 7 to 18 s each on 8 vCPUs (Intel Xeon).", "G₀W₀ of the host in our DFT code (2 atoms): 27 s on 16 vCPUs (AMD EPYC).", "G₀W₀ of a doped supercell in our DFT code (54 atoms): 122 s on 16 vCPUs (Intel Xeon)."]}